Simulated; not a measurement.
{"formula": "K6U5O15(AsO4)2", "space_group": "P2_1/c", "property": "relaxed structure and formation energy", "method": {"name": "r²SCAN", "program": "dft", "known_error": "On compounds of Pa to Cm in our tests, with or without rVV10, it missed over 50 measured formation enthalpies by 0.07 to 0.08 eV per atom and 147 volumes by 2.2% on average. Its competing phases and elements may have used any of our builds. Put on one zero, their energies agreed within 0.13 meV per atom in nine of ten, but about one magnetic run in fifty ended in another state."}, "notes": ["The values with spin–orbit coupling rest on a further run, with no atom moved. All the others leave it out. With Pa to Cm we haven't tested the coupling's effect on the formation energy against measurement, and it can differ much between functionals and between programs.", "The hull is built from a list of measured and predicted phases of these elements, in the same method. Most of those were relaxed by a learned potential and then loosely by DFT, which in a few left the potential's cell as it was.", "In our tests the cohesive energies of Th to Cm missed by up to 1 eV per atom.", "A label such as K1 counts that element's sites, in the structure's order.", "The formation energy is relative to bcc K, α-U, black As (not its usual form) and O₂ molecules.", "Our list of phases has no other structure of this formula, so none was compared.", "Uranium has no stable isotope, so this crystal is radioactive.", "Where empty 5f levels set the gap, that in r²SCAN can be far narrower than a hybrid functional's, and we haven't tested it against measurement.", "With spin–orbit coupling a gap in r²SCAN is usually too narrow, so it needn't be nearer the real one than the gap without."], "caution": "Some of these results are doubtful; see the notes after them.", "values": {"formation_energy_eV_per_atom": -2.747, "energy_above_hull_meV_per_atom": 0, "cohesive_energy_eV_per_atom": 5.62, "band_gap_eV": 2.13, "gap_is_direct": true, "least_direct_gap_eV": 2.13, "density_g_per_cm3": 5.34, "volume_Å3_per_atom": 16.77, "magnetic_order": "none", "formation_energy_with_spin_orbit_eV_per_atom": -2.768, "band_gap_with_spin_orbit_eV": 1.75, "least_direct_gap_with_spin_orbit_eV": 1.77, "dimensions_of_bonding": 3, "is_polar": false, "nearest_neighbours_Å": {"As–O": 1.65, "U–O": 1.82, "K–O": 2.55}, "neighbours": {"K1": "8 O at 2.71 to 3.56 Å [1 more O at 3.67 Å]", "K2": "8 O at 2.55 to 3.14 Å", "K3": "7 O at 2.69 to 3.09 Å [1 more O at 3.47 Å]", "U1": "6 O (2 at 1.85, 2 at 2.25 and 2 at 2.27 Å, the nearest two 180° apart) [UO₆ octahedron, uneven bonds, angles 71 to 109°]", "U2 and U3": "7 O (2 at 1.82 to 1.86 and 5 at 2.12 to 2.53 Å, the nearest two 176 to 177° apart)", "As": "4 O (1 at 1.65, 1 at 1.67 and 2 at 1.72 Å) [AsO₄ tetrahedron, angles 95 to 116°]", "O1": "2 U at 2.12 Å (180° apart)", "O2 and O3": "3 U at 2.25 to 2.32 Å and 1 K at 3.09 to 3.14 Å", "O4 and O11": "1 U at 1.82 to 1.83 Å and 3 K (2 at 2.55 to 2.79 and 1 at 3.33 to 3.56 Å)", "O5, O9 and O10": "1 U at 1.85 to 1.86 Å and 3 K at 2.63 to 2.87 Å", "O6": "1 As at 1.67 Å, 1 U at 2.33 Å and 1 K at 3.22 Å", "O7 and O8": "1 As at 1.72 Å, 2 U at 2.37 to 2.53 Å and 1 K at 3.11 to 3.19 Å", "O12": "1 As at 1.65 Å and 3 K (1 at 2.71 and 2 at 2.80 Å)"}, "shortest_distances_of_other_pairs_Å": {"K–As": 3.45, "U–U": 3.72, "K–U": 3.87}, "lowest_mixture_of_other_formulas": [{"formula": "K4U3O8(AsO4)2", "space_group": "P2_1/c", "share_of_atoms": 0.694, "formation_energy_eV_per_atom": -2.592, "structure_is_from": "the Materials Project"}, {"formula": "K2U2O7", "space_group": "P2_1", "share_of_atoms": 0.306, "formation_energy_eV_per_atom": -3.075, "structure_is_from": "the Materials Project"}], "energy_above_that_mixture_meV_per_atom": -8}, "structure": {"cell": {"a": 6.891, "b": 24.806, "c": 7.148, "beta": 98.89}, "sites": [["K", "4e", 0.2424, 0.2121, 0.697], ["K", "4e", 0.37, 0.1152, 0.2312], ["K", "4e", 0.4552, 0.0405, 0.7345], ["U", "2a", 0, 0, 0], ["U", "4e", 0.0935, 0.5814, 0.016], ["U", "4e", 0.1544, 0.644, 0.5304], ["As", "4e", 0.2865, 0.705, 0.0469], ["O", "2c", 0, 0, 0.5], ["O", "4e", 0.0634, 0.5721, 0.3278], ["O", "4e", 0.1021, 0.5685, 0.7007], ["O", "4e", 0.1061, 0.16, 0.9916], ["O", "4e", 0.161, 0.1074, 0.5337], ["O", "4e", 0.1577, 0.7377, 0.5295], ["O", "4e", 0.1934, 0.6652, 0.8571], ["O", "4e", 0.209, 0.6634, 0.2127], ["O", "4e", 0.2593, 0.022, 0.025], ["O", "4e", 0.3531, 0.5586, 0.0638], ["O", "4e", 0.4186, 0.6313, 0.5674], ["O", "4e", 0.472, 0.2121, 0.4213]], "relaxed_in": "r²SCAN", "before_relaxation": {"source": "a measured one from the Crystallography Open Database", "space_group": "P2_1/c", "cell": {"a": 6.862, "b": 24.702, "c": 7.127, "beta": 98.75}, "sites": [["K", "4e", 0.2424, 0.2142, 0.6961], ["K", "4e", 0.3674, 0.1146, 0.232], ["K", "4e", 0.4536, 0.0402, 0.7337], ["U", "2a", 0, 0, 0], ["U", "4e", 0.0931, 0.5813, 0.0154], ["U", "4e", 0.1539, 0.6439, 0.5293], ["As", "4e", 0.2858, 0.7047, 0.0467], ["O", "2c", 0, 0, 0.5], ["O", "4e", 0.0641, 0.5728, 0.3259], ["O", "4e", 0.1019, 0.5692, 0.7015], ["O", "4e", 0.1055, 0.1605, 0.9918], ["O", "4e", 0.1598, 0.1071, 0.5357], ["O", "4e", 0.1609, 0.7377, 0.5292], ["O", "4e", 0.1962, 0.665, 0.8563], ["O", "4e", 0.2031, 0.6635, 0.2117], ["O", "4e", 0.2585, 0.0217, 0.0238], ["O", "4e", 0.3533, 0.559, 0.0643], ["O", "4e", 0.4168, 0.6308, 0.5622], ["O", "4e", 0.4734, 0.2115, 0.4193]]}}, "measured": ["Measured at an unlisted temperature: a = 6.862 Å, b = 24.702 Å, c = 7.127 Å and β = 98.75° (Liu et al., Inorganic chemistry, 2014; COD 4340846). The relaxed volume is 1.1% larger. In the measured cell, the relaxed fractional coordinates put every atom within 0.06 Å of its measured place."], "notes_on_the_results": {"notes": ["DFT reaches this structure both by itself and after a learned potential has taken the relaxation's first steps. No distortion of lower symmetry was looked for, except any that an order of spins or orbitals brings, so the crystal may be unstable against one.", "Through its 6 O, U1 shares edges with 2 U, and corners with 4 U (U–O–U 132 to 133°). Through its 7 O, U2 shares edges with 2 U and 1 As, and corners with 3 U. Through its 7 O, U3 shares edges with 3 U, and corners with 3 As. Through its 4 O, As shares an edge with 1 U, and corners with 3 U. That count leaves out K.", "The relaxed crystal is itself among the listed phases, one from the Materials Project, and the Materials Project or the COD lists a sample in its space group.", "No moments survive from a start with parallel spins.", "The band gap is direct, at Γ. The conduction bands are as low at the zone-boundary point k = (0.5, 0, 0), to within 0.01 eV. Here k is in the reciprocal axes of the conventional cell.", "Its band edges weren't searched for again with spin–orbit coupling, so its gap with that may be too wide."]}, "run_times": {"relaxation_and_ground_state": ["The learned potential PET-OMat, first guess at the structure, which DFT may not use (72 atoms): 19 s on 4 vCPUs (AMD EPYC).", "r²SCAN single point, 4 runs (72 atoms): from 24 s (9 k-points) to 67 s (12 k-points, spin-polarised) on 16 vCPUs, summing to 2.9 min.", "r²SCAN relaxation, 2 runs (72 atoms): 4.2 min (9 k-points, 6 steps) and 7.0 min (12 k-points, 11 steps) on 16 vCPUs.", "r²SCAN single point with band energies, 2 runs (72 atoms, 12 k-points): 38 s (bands at 25 k-points) and 57 s (bands at 52 k-points) on 16 vCPUs (AMD EPYC).", "r²SCAN+SOC single point with band energies (72 atoms, 9 k-points, bands at 13 k-points): 67 s on 16 vCPUs (AMD EPYC).", "Together these used 4.5 vCPU-hours."]}}